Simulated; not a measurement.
{"series": "Permittivity and gap: perovskite CaMO₃, as a (001) film at 0% biaxial strain", "what_changes": "M", "about": "These values are gathered from the members' own records, and the series may have further members that aren't given here. A pair of members is compared in the methods that have both. The methods disagree on it if two put it in opposite orders, each by more than any stated margin, and it's otherwise too close to tell if one is within that margin. Signs are counted likewise. A percentage is null where the mean size is within the margin. Agreement between methods doesn't show that they're right.", "quantities": [{"quantity": "1000 over the static permittivity normal to the film", "methods_and_checks": [{"for": ["Hf", "Zr"], "about": "DFT in VASP at 0 K, in small ordered cells, from structures that the learned potential PET-MAD proposed. Each functional has its own relaxations. A ferroelectric cell's permittivity is that of one frozen domain. So a dopant or strain that makes it more polar can lower it here, and yet raise it at room temperature, by bringing the Curie point nearer. No such permittivity has a check against measurements. Of the checks against measurements that bear on such cells, r²SCAN+rVV10 passed 2 and missed 1, as the members' records say."}, {"for": ["Ti"], "about": "DFT in VASP at 0 K, in small ordered cells, from structures that the learned potential PET-MAD proposed. Each functional has its own relaxations. A ferroelectric cell's permittivity is that of one frozen domain. So a dopant or strain that makes it more polar can lower it here, and yet raise it at room temperature, by bringing the Curie point nearer. No such permittivity has a check against measurements. Of the checks against measurements that bear on such cells, r²SCAN+rVV10 passed 2 and missed 3, as the members' records say. Undoped CaTiO₃'s permittivity in r²SCAN+rVV10 is about 290 to 590 along its axes, against a measured 170 at room temperature (quoted by Železný and others)."}], "members": [{"member": "Hf", "note": "Its own record lists a doubt.", "r²SCAN+rVV10": 42.6, "PBEsol": 39.1, "LDA": 41.8}, {"member": "Ti", "note": "Its own record lists a doubt.", "r²SCAN+rVV10": 2.0, "PBEsol": 0.7, "LDA": 5.0}, {"member": "Zr", "r²SCAN+rVV10": 34.2, "PBEsol": 31.8, "LDA": 35.4}], "agreement": {"margin": 0.5, "all methods": {"on_each_member's_sign": {"agree": 3, "disagree": 0}, "on_each_pair's_order": {"agree": 3, "disagree": 0}}, "PBEsol against r²SCAN+rVV10": {"on_each_member's_sign": {"agree": 3, "disagree": 0}, "on_each_pair's_order": {"agree": 3, "disagree": 0}, "mean_difference": -2.4, "mean_absolute_difference_as_percent_of_the_mean_size": 9.1, "mean_absolute_difference_in_changes_between_members_as_percent_of_their_mean_size": 5.4}, "LDA against r²SCAN+rVV10": {"on_each_member's_sign": {"agree": 3, "disagree": 0}, "on_each_pair's_order": {"agree": 3, "disagree": 0}, "mean_difference": 1.13, "mean_absolute_difference_as_percent_of_the_mean_size": 6.3, "mean_absolute_difference_in_changes_between_members_as_percent_of_their_mean_size": 9.4}}}, {"quantity": "1000 over the mean static permittivity", "methods_and_checks": [{"for": ["Hf", "Zr"], "about": "DFT in VASP at 0 K, in small ordered cells, from structures that the learned potential PET-MAD proposed. Each functional has its own relaxations. A ferroelectric cell's permittivity is that of one frozen domain. So a dopant or strain that makes it more polar can lower it here, and yet raise it at room temperature, by bringing the Curie point nearer. No such permittivity has a check against measurements. Of the checks against measurements that bear on such cells, r²SCAN+rVV10 passed 2 and missed 1, as the members' records say."}, {"for": ["Ti"], "about": "DFT in VASP at 0 K, in small ordered cells, from structures that the learned potential PET-MAD proposed. Each functional has its own relaxations. A ferroelectric cell's permittivity is that of one frozen domain. So a dopant or strain that makes it more polar can lower it here, and yet raise it at room temperature, by bringing the Curie point nearer. No such permittivity has a check against measurements. Of the checks against measurements that bear on such cells, r²SCAN+rVV10 passed 2 and missed 3, as the members' records say. Undoped CaTiO₃'s permittivity in r²SCAN+rVV10 is about 290 to 590 along its axes, against a measured 170 at room temperature (quoted by Železný and others)."}], "members": [{"member": "Hf", "note": "Its own record lists a doubt.", "r²SCAN+rVV10": 36.6, "PBEsol": 32.4, "LDA": 34.5}, {"member": "Ti", "note": "Its own record lists a doubt.", "r²SCAN+rVV10": 2.3, "PBEsol": 0.9, "LDA": 5.2}, {"member": "Zr", "r²SCAN+rVV10": 27.6, "PBEsol": 24.8, "LDA": 27.5}], "agreement": {"margin": 0.5, "all methods": {"on_each_member's_sign": {"agree": 3, "disagree": 0}, "on_each_pair's_order": {"agree": 3, "disagree": 0}}, "PBEsol against r²SCAN+rVV10": {"on_each_member's_sign": {"agree": 3, "disagree": 0}, "on_each_pair's_order": {"agree": 3, "disagree": 0}, "mean_difference": -2.8, "mean_absolute_difference_as_percent_of_the_mean_size": 12.6, "mean_absolute_difference_in_changes_between_members_as_percent_of_their_mean_size": 8.2}, "LDA against r²SCAN+rVV10": {"on_each_member's_sign": {"agree": 3, "disagree": 0}, "on_each_pair's_order": {"agree": 3, "disagree": 0}, "mean_difference": 0.233, "mean_absolute_difference_as_percent_of_the_mean_size": 7.7, "mean_absolute_difference_in_changes_between_members_as_percent_of_their_mean_size": 14.6}}}, {"quantity": "the permittivity between fields of ±1 MV/cm normal to the film", "methods_and_checks": [{"for": ["Hf", "Zr"], "about": "DFT in VASP at 0 K, in small ordered cells, from structures that the learned potential PET-MAD proposed. Each functional has its own relaxations. For such cells it has no check against measurements."}, {"for": ["Ti"], "about": "DFT in VASP at 0 K, in small ordered cells, from structures that the learned potential PET-MAD proposed. Each functional has its own relaxations. Of the checks against measurements that bear on such cells, r²SCAN+rVV10 passed none and missed 1, as the members' records say."}], "members": [{"member": "Hf", "note": "Its own record lists a doubt.", "r²SCAN+rVV10": 23.4, "PBEsol": 25.6, "LDA": 23.9}, {"member": "Ti", "note": "Its own record lists a doubt.", "r²SCAN+rVV10": 189.0, "PBEsol": 206.0, "LDA": 145.0}, {"member": "Zr", "r²SCAN+rVV10": 29.3, "PBEsol": 31.6, "LDA": 28.2}], "agreement": {"margin": 4.3, "all methods": {"on_each_member's_sign": {"agree": 3, "disagree": 0}, "on_each_pair's_order": {"agree": 2, "disagree": 0, "too_close_to_tell": 1}}, "PBEsol against r²SCAN+rVV10": {"on_each_member's_sign": {"agree": 3, "disagree": 0}, "on_each_pair's_order": {"agree": 3, "disagree": 0}, "mean_difference": 7.17, "mean_absolute_difference_as_percent_of_the_mean_size": 8.9, "mean_absolute_difference_in_changes_between_members_as_percent_of_their_mean_size": 8.9}, "LDA against r²SCAN+rVV10": {"on_each_member's_sign": {"agree": 3, "disagree": 0}, "on_each_pair's_order": {"agree": 2, "disagree": 0, "too_close_to_tell": 1}, "mean_difference": -14.9, "mean_absolute_difference_as_percent_of_the_mean_size": 18.9, "mean_absolute_difference_in_changes_between_members_as_percent_of_their_mean_size": 26.9}}}, {"quantity": "the gap, in eV", "methods_and_checks": ["DFT in VASP at 0 K, in small ordered cells, from structures that the learned potential PET-MAD proposed. Each functional has its own relaxations, but for the hybrids and any G₀W₀, which are on the r²SCAN+rVV10 structures. Of the checks against measurements that bear on such cells, HSE06 passed 1 and missed none, as the members' records say."], "members": [{"member": "Hf", "note": "Its own record lists a doubt.", "r²SCAN+rVV10": 5.05, "PBEsol": 4.45, "LDA": 4.43, "HSE06": 6.17, "dielectric-dependent hybrid": 6.69}, {"member": "Ti", "note": "Its own record lists a doubt.", "r²SCAN+rVV10": 2.84, "PBEsol": 2.42, "LDA": 2.42, "HSE06": 3.97, "dielectric-dependent hybrid": 3.87}, {"member": "Zr", "r²SCAN+rVV10": 4.58, "PBEsol": 4.02, "LDA": 4.04, "HSE06": 5.68, "dielectric-dependent hybrid": 6.09}], "agreement": {"margin": 0.02, "all methods": {"on_each_member's_sign": {"agree": 3, "disagree": 0}, "on_each_pair's_order": {"agree": 3, "disagree": 0}}, "PBEsol against r²SCAN+rVV10": {"on_each_member's_sign": {"agree": 3, "disagree": 0}, "on_each_pair's_order": {"agree": 3, "disagree": 0}, "mean_difference": -0.527, "mean_absolute_difference_as_percent_of_the_mean_size": 12.7, "mean_absolute_difference_in_changes_between_members_as_percent_of_their_mean_size": 8.1}, "LDA against r²SCAN+rVV10": {"on_each_member's_sign": {"agree": 3, "disagree": 0}, "on_each_pair's_order": {"agree": 3, "disagree": 0}, "mean_difference": -0.527, "mean_absolute_difference_as_percent_of_the_mean_size": 12.7, "mean_absolute_difference_in_changes_between_members_as_percent_of_their_mean_size": 9.0}, "HSE06 against r²SCAN+rVV10": {"on_each_member's_sign": {"agree": 3, "disagree": 0}, "on_each_pair's_order": {"agree": 3, "disagree": 0}, "mean_difference": 1.12, "mean_absolute_difference_as_percent_of_the_mean_size": 26.9, "mean_absolute_difference_in_changes_between_members_as_percent_of_their_mean_size": 1.4}, "dielectric-dependent hybrid against r²SCAN+rVV10": {"on_each_member's_sign": {"agree": 3, "disagree": 0}, "on_each_pair's_order": {"agree": 3, "disagree": 0}, "mean_difference": 1.39, "mean_absolute_difference_as_percent_of_the_mean_size": 33.5, "mean_absolute_difference_in_changes_between_members_as_percent_of_their_mean_size": 27.6}}}]}